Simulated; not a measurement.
{"formula": "MoS2", "space_group": "P6_3/mmc", "property": "a calculation that gave no result", "of": {"calculation": "a search for hops corrected by DFT", "settings": {"ion": "S", "by": "interstitial", "charge": 0, "directions": 1}}, "method": {"name": "a search for hops corrected by DFT, for the crystal as relaxed in r²SCAN+rVV10", "program": "UPET 0.3.1, and the DFT code"}, "caution": "The crystal's structure or ground state is in some doubt; see the notes after the results.", "structure": {"cell": {"a": 3.176, "c": 12.514}, "sites": [["Mo", "2b", 0, 0, 0.25], ["S", "4f", "1/3", "2/3", 0.1258]], "relaxed_in": "r²SCAN+rVV10", "starting_structure": "a calculated one from the Materials Project"}, "ground_state": {"method": "r²SCAN+rVV10", "program": "dft", "energy_above_hull_meV_per_atom": 5, "magnetic_order": "none"}, "notes_on_the_results": {"notes": ["No barrier is given for interstitial S in a neutral cell, since one candidate hop's saddle wasn't reached or wasn't sought, and the learned potential's rough energy halfway along it leaves open that this hop gives a lower path. The search ran in the learned potential PET-MAD, in a supercell of 54 atoms that repeats every 9.5 Å, with the crystal's lattice held. The supercell is neutral, but its interstitial may pass charge to the crystal's bands, and a real one may be charged. As the potential relaxes it, without DFT, the interstitial can rest in several forms. Form A is at (0.33, 0.67, 0.01), with 1 S at 1.89 Å. Form B, which is 0.73 eV higher, is at (0.11, 0.21, 0.07), with 1 Mo at 2.50 Å and 1 S at 1.96 Å. Energies are counted from the interstitial's lowest form, and the potential's values, with the same correction for the cell's size, are in brackets. Those, and the lengths of the hops, come from structures that the potential relaxed and DFT didn't. The interstitial's hop calculated in r²SCAN+rVV10 is one from form A to form A, of 1.53 Å, with its saddle at 0.01 eV (0.17). The potential's own energies, on structures that it relaxed and DFT didn't, give 0.17 eV. Taken as they stand, DFT's give a path in the ab plane at 0.01 eV, which includes +0.02 eV for the cell's size, from structures that the potential relaxed and DFT didn't. That figure fails a check, so it may be far off, and doesn't count as a value. For such a defect a potential can be much farther from DFT than for a simple ion in a salt. In the supercell the potential has 0.15 eV for the saddle that limits its own easiest path, and on the same structures, with no atom moved, a second potential, PET-OMat, has −0.05 eV.", "The remaining notes are on the crystal's structure and ground state.", "The crystal lies 5 meV per atom above another structure of this formula, a measured one (COD 1531960) in space group P6_3/mmc too but with its atoms arranged differently.", "At its size, the gap in r²SCAN+rVV10 is typically 20 to 40% too narrow, by our tests, and can be under half the real one."]}, "run_times": {"this_calculation": ["The learned potential PET-MAD, relaxations and nudged elastic bands for an interstitial's hops (55 atoms, at least 2 paths, minima and saddles relaxed again with 325 atoms): 44 min on 16 vCPUs (AMD EPYC).", "The learned potential PET-MAD, finite-difference Hessian to precondition DFT's steps, 2 runs (55 atoms): 32 to 34 s each on 4 vCPUs (AMD EPYC).", "r²SCAN+rVV10 single point, 6 runs (55 atoms, 1 k-point, spin-polarised): 21 to 32 s each on 4 vCPUs (AMD EPYC), summing to 2.6 min.", "Together these used 12 vCPU-hours."]}}